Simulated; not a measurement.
{"formula": "Mn2PaNbO8", "space_group": "P1", "property": "refractive index and optical absorption", "method": {"name": "r²SCAN+U by independent particles, moved to HSE06's gap, without excitons, local fields, phonons or spin–orbit coupling", "program": "dft", "known_error": "We have no test on magnets, and in our tests on 54 other crystals with direct gaps over 1.2 eV, it missed the refractive index measured below the gap by 3% on average."}, "notes": ["In a magnet one shift for all transitions is crude, and those within an ion's own shell, which colour many such crystals, are missing. If p, d or f levels of Pa form a band edge, spin–orbit coupling mixes them, which can brighten a weak or forbidden transition, though not one that parity forbids, and can shrink the spread between polarisations. r²SCAN+U misplaces the f levels of Pa, so the transitions from or to them are unreliable.", "The onsets share the error of HSE06's gap. In our tests on 44 magnetic insulators of 3d metals, HSE06 missed the measured gap, mostly an edge of absorption, by 0.7 eV on average, and was usually too wide.", "Coordinates of k are in the reciprocal axes of the conventional cell.", "The remaining notes are on the crystal's structure and ground state.", "Few compounds of Pa have been made, so a missing competing phase is likelier than usual.", "In our tests on oxides, the gap in r²SCAN with a U missed measured ones by 0.5 eV on average, and was about as often too wide as too narrow.", "r²SCAN+U can choose the wrong magnetic order, or give one to a crystal that really has none.", "With a U, an order of the d orbitals can distort a crystal far more than it really does."], "caution": "The crystal's structure or ground state is in some doubt; see the notes after the results.", "values": {"refractive_index_at_long_wavelengths": 2.37, "electronic_permittivity": 5.61, "refractive_index_at_589_nm": 2.47, "refractive_index_at_589_nm_by_polarisation": {"at 28° from b": 2.37, "at 24° from c": 2.48, "at 63° from a": 2.56}, "birefringence_at_long_wavelengths": 0.174, "birefringence_at_589_nm": 0.198, "abbe_number": 18, "onset_of_direct_absorption_at_1_per_μm_eV": 3.41, "onset_above_band_gap_eV": 0.28, "onset_of_direct_absorption_at_10_per_μm_eV": 3.85, "direct_absorption_at_589_nm_per_μm": 0, "efficiency_of_an_ideal_solar_cell_0.5_μm_thick_by_direct_absorption_percent": 1.6}, "structure": {"cell": {"a": 5, "b": 5.189, "c": 6.152, "alpha": 110.51, "beta": 111.54, "gamma": 96.28}, "sites": [["Mn", "1a", 0, 0, 0], ["Mn", "1a", 0.2786, 0.8459, 0.5888], ["Pa", "1a", 0.5182, 0.5608, 0.0483], ["Nb", "1a", 0.7066, 0.265, 0.505], ["O", "1a", 0.0956, 0.2581, 0.7241], ["O", "1a", 0.2487, 0.8215, 0.8694], ["O", "1a", 0.3393, 0.324, 0.2364], ["O", "1a", 0.3893, 0.8875, 0.3356], ["O", "1a", 0.6341, 0.1744, 0.7991], ["O", "1a", 0.6901, 0.6425, 0.7614], ["O", "1a", 0.8157, 0.0101, 0.2332], ["O", "1a", 0.8914, 0.5598, 0.3818]], "relaxed_in": "r²SCAN+U (U = 1.7 eV on Mn)", "starting_structure": "a calculated one from the Alexandria database"}, "ground_state": {"method": "r²SCAN+U", "program": "dft", "energy_above_hull_meV_per_atom": 70, "magnetic_order": "ferrimagnetic", "kind_of_order_is_decided_in_this_method": false}, "notes_on_the_results": {"notes": ["Every transition is moved up by 1.29 eV, which makes the least direct gap 3.34 eV, as in HSE06. The band gap in HSE06 is 3.13 eV, and without phonons nothing is absorbed between the two.", "The transition across r²SCAN+U's least direct gap, at the zone-boundary point k = (0.5, 0, −0.5), is weak: its Kane energy 2|p|²/m is 0.02 eV, as a mean over polarisations. The first transition at that point whose mean Kane energy is 1 eV or more lies 2.47 eV higher.", "Some polarisation reaches 1 per μm at 3.36 eV, and at 3.53 eV all of them do, a spread of 0.18 eV. The first polarisation lies at 13° from c and the last at 19° from a, 79° apart.", "Up to 10 eV, the mean ε₂, smoothed by 0.1 eV, has a peak of 6.7 at 5.9 eV.", "Sunlight (AM1.5G) offers 1.2 mA/cm² above the band gap of 3.13 eV, of which a film 500 nm thick on a mirror, with no reflection at its front, absorbs 0.6 by direct transitions. With only the radiative loss of a perfect absorber with that gap, a film's efficiency would be 1.6%.", "The remaining notes are on the crystal's structure and ground state.", "The crystal's relaxation moved far from the starting structure.", "The crystal's relaxation began in space group I-4m2 with 12 atoms in the primitive cell, and didn't keep that symmetry.", "The magnetic order is undecided, since a start with parallel spins from this structure ends lower. Its opposed Mn moments are equal, as in an antiferromagnet, and it counts as ferrimagnetic only because no symmetry relates their sites.", "Against the structure on which the magnetic orders were first compared, the lowest one's relaxation strains the crystal by up to 21.5% and shifts atoms by up to 1.18 Å.", "Relaxed from the crystal's structure, a start with parallel spins ends as low or lower, so the magnetic order is in doubt."]}, "run_times": {"this_property": ["HSE06 single point with band energies (12 atoms, 64 k-points, bands at 2 k-points, spin-polarised): 1.9 min on 16 vCPUs (AMD EPYC).", "r²SCAN+U single point with independent-particle optics, 2 runs (12 atoms, 324 k-points, spin-polarised): 65 s (1 k-point for the optics, 44 empty bands) and 13 min (59 empty bands, k·p interpolation between the k-points) on 16 vCPUs (Intel Xeon).", "Together these used 4.2 vCPU-hours."]}}